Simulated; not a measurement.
{"series": "Au adatoms on Ge(100), with different endings", "what_changes": "the surface's ending", "about": "These values are gathered from the members' own records, and the series may have further members that aren't given here. A pair of members is compared in the methods that have both. The methods disagree on it if two put it in opposite orders, each by more than any stated margin, and it's otherwise too close to tell if one is within that margin. Signs are counted likewise. A percentage is null where the mean size is within the margin. Agreement between methods doesn't show that they're right.", "quantities": [{"quantity": "adsorption energy, in eV", "methods_and_checks": ["Plane-wave PAW in the DFT code. Sites and paths were searched on a learned potential that was corrected to each member's first method, and were converged in every semilocal one, while any hybrid's values are single points. An adsorption energy is from the clean slab and the free atom, and is negative where the atom binds. Against 26 measured adsorption energies of metal atoms, nearly all on metals, r²SCAN+rVV10's median error is 26% (0.53 eV; always guessing the measured median gives 15%), and it binds too strongly in 21. That misses our mark of 10%."], "members": [{"member": "Ge(100)-(2×1), with one H on each dimer atom", "note": "Its own record lists a doubt, and the adatom is only metastable on the surface. The search's lowest site opens no bond of the surface's caps. A separate start, with the atom inside one of the surface's bonds to H, ended with one Ge–H bond open, 0.38 eV higher in r²SCAN+rVV10. That is only a local minimum, and other such structures, which can be far lower, weren't sought.", "r²SCAN+rVV10": -2.301, "rev-vdW-DF2": -2.129, "PBEsol": -2.2, "HSE06+D3(BJ)": -2.019}, {"member": "bare Ge(100), with buckled dimers (p(2×2))", "note": "Its own record lists a doubt.", "r²SCAN+rVV10": -3.134, "rev-vdW-DF2": -2.932, "PBEsol": -3.156, "HSE06+D3(BJ)": -2.789}], "agreement": {"margin": 0.02, "all methods": {"on_each_member's_sign": {"agree": 2, "disagree": 0}, "on_each_pair's_order": {"agree": 1, "disagree": 0}}, "rev-vdW-DF2 against r²SCAN+rVV10": {"on_each_member's_sign": {"agree": 2, "disagree": 0}, "on_each_pair's_order": {"agree": 1, "disagree": 0}, "mean_difference": 0.187, "mean_absolute_difference_as_percent_of_the_mean_size": 6.9, "mean_absolute_difference_in_changes_between_members_as_percent_of_their_mean_size": 3.6}, "PBEsol against r²SCAN+rVV10": {"on_each_member's_sign": {"agree": 2, "disagree": 0}, "on_each_pair's_order": {"agree": 1, "disagree": 0}, "mean_difference": 0.0395, "mean_absolute_difference_as_percent_of_the_mean_size": 2.3, "mean_absolute_difference_in_changes_between_members_as_percent_of_their_mean_size": 14.8}, "HSE06+D3(BJ) against r²SCAN+rVV10": {"on_each_member's_sign": {"agree": 2, "disagree": 0}, "on_each_pair's_order": {"agree": 1, "disagree": 0}, "mean_difference": 0.313, "mean_absolute_difference_as_percent_of_the_mean_size": 11.5, "mean_absolute_difference_in_changes_between_members_as_percent_of_their_mean_size": 7.6}}}]}